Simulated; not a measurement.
{"formula": "RbMnBr3", "space_group": "P6_3/mmc", "property": "effective masses", "method": {"name": "r²SCAN+U+rVV10 without spin–orbit coupling or phonons, as the bare bands' conductivity masses, averaged over each edge's carriers at 300 K", "program": "The DFT code and BoltzTraP2 26.3.1"}, "notes": ["A carrier's mass is the harmonic mean over directions.", "The distance to the next band is the least at one k-point, among the states within 0.1 eV of the edge.", "The masses are averaged over magnetic domains.", "The moments are held in their order, which a real crystal may have lost at 300 K. Another order, even of nearly the same energy, can halve or double a heavy mass.", "These masses can depend strongly on the U, and with the same U two codes differed by a quarter in one of our tests. Real carriers in such a crystal may hop as small polarons, which are left out.", "The remaining notes are on the crystal's structure and ground state.", "In our tests on five chlorides and bromides, the gap in r²SCAN with a U was up to 1.5 eV too narrow.", "r²SCAN+U+rVV10 can choose the wrong magnetic order, or give one to a crystal that really has none."], "caution": "Some of these results are doubtful; see the notes after them.", "structure": {"cell": {"a": 7.427, "c": 6.399}, "sites": [["Rb", "2c", "1/3", "2/3", 0.25], ["Mn", "2a", 0, 0, 0], ["Br", "6h", 0.8331, 0.6662, 0.25]], "relaxed_in": "r²SCAN+U+rVV10 (U = 1.7 eV on Mn)", "starting_structure": "a calculated one from the Materials Project"}, "values": {"electron_mass_mₑ": 3.4, "electron_masses_by_direction_mₑ": {"in the ab plane": 2.4, "along c": 16}, "electron_density_of_states_mass_mₑ": 2.8, "effective_density_of_conduction_states_at_300_K_per_cm3": 1.2e+20, "distance_to_the_next_conduction_band_of_its_spin_eV": 0.0, "hole_mass_mₑ": 2.5, "hole_masses_by_direction_mₑ": {"in the ab plane": 1.8, "along c": 17}, "hole_density_of_states_mass_mₑ": 5.2, "effective_density_of_valence_states_at_300_K_per_cm3": 2.9e+20, "distance_to_the_next_valence_band_of_its_spin_eV": 0.0}, "ground_state": {"method": "r²SCAN+U+rVV10", "program": "dft", "energy_above_hull_meV_per_atom": 0, "magnetic_order": "antiferromagnetic"}, "notes_on_the_results": {"notes": ["The magnetic cell is twice as large as the crystal's primitive cell. That folds the bands, so the next band can be the same one, brought from another wavevector."], "on_the_method": {"known_error": "We have no test on magnets or on bands as narrow as its electrons', whose masses depend strongly on the functional and the U, and whose real carriers often hop as small polarons."}}, "run_times": {"this_property": ["r²SCAN+U+rVV10 single point with band energies, 6 runs (20 atoms, 64 k-points, spin-polarised): from 16 s (bands at 1 k-point) to 2.2 min (bands at 320 k-points) on 16 vCPUs (AMD EPYC), summing to 6.4 min.", "BoltzTraP2, band interpolation and Boltzmann transport (20 atoms, 22 bands, 402 irreducible k-points): 7 s on 4 vCPUs (Intel Xeon).", "Together these used 1.7 vCPU-hours."]}}